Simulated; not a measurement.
{"formula": "Mg4CdIn3", "space_group": "P4/mmm", "property": "optical response and colour of a metal", "method": {"name": "r²SCAN", "program": "dft", "known_error": "In our tests on 21 metals, its reflectance near 633 nm missed the measured one by 4 percentage points in the median, but by 19 to 28 in copper, TiN and AuAl₂, and in an earlier test by 38 in VN."}, "notes": ["The spectrum is that of independent particles, without local fields or spin–orbit coupling. The free electrons' damping isn't calculated, but taken as 0.1 eV. The transitions between bands are smeared by 0.1 eV, and their lifetimes, which would smooth peaks and dips, are left out.", "A reflectance is a flat surface's at normal incidence, and the colour is that of its mirror reflection in daylight. They and ε are means over polarisations. The film is free-standing and has that mean ε, and the sunlight is AM1.5G. The sphere is far smaller than the wavelength, and a value for a range is a mean over photon energy. The dip is the lowest clear local minimum from 390 to 750 nm, and its place is only rough.", "The lowest plasmon is taken as the first energy at which ε₁ rises through zero with an ε₂ under 2, or under 5 if that zero is sharp. The strongest peak of energy loss can lie far higher. Over 8 eV ε₁ often grazes zero, so the plasmon can be many eV wide, and another zero could have counted. Its energy hasn't been tested against measurement."], "structure": {"cell": {"a": 3.212, "c": 17.309}, "sites": [["Mg", "2g", 0, 0, 0.1185], ["Mg", "2g", 0, 0, 0.3733], ["Cd", "1c", 0.5, 0.5, 0], ["In", "1d", 0.5, 0.5, 0.5], ["In", "2h", 0.5, 0.5, 0.2465]], "relaxed_in": "r²SCAN", "starting_structure": "a calculated one from the Alexandria database"}, "values": {"unscreened_plasma_energy_of_free_electrons_eV": 8.89, "least_unscreened_plasma_energy_over_polarisations_eV": 8.06, "polarisation_of_plasmon_and_onset": "across c", "lowest_plasmon_eV": 11.12, "interband_onset_eV": null, "reflectance_percent": {"450 nm": 81, "550 nm": 86, "633 nm": 82, "650 nm": 81}, "permittivity_at_633_nm": {"ε1": -33, "ε2": 28}, "dip_in_reflectance": {"wavelength_nm": 720, "reflectance_percent": 74}, "interband_ε2": {"0.5 eV": 41, "0.75 eV": 12, "1 eV": 17, "1.25 eV": 37, "1.5 eV": 21, "2 eV": 24, "3 eV": 7.1, "5 eV": 1.1}, "plasmonic_quality_−ε1/ε2_at_633_nm": 1.2, "colour_CIELAB": {"L*": 94, "a*": -1, "b*": 2, "C*": 3}, "sunlight_absorbed_by_an_opaque_piece_percent": 15, "daylight_through_a_10_nm_film_percent": 16, "width_of_hyperbolic_range_eV": 0.0, "absorption_of_a_small_sphere_in_water_um2_per_um3": {"400 to 700 nm": 6.4, "700 to 1350 nm": 2.3}, "mean_interband_ε2_from_800_to_2500_nm": 23}, "ground_state": {"method": "r²SCAN", "program": "dft", "energy_above_hull_meV_per_atom": 5, "magnetic_order": "none"}, "notes_on_the_results": {"notes": ["The free electrons' plasma energy is 8.89 eV (9.3 across c and 8.1 along c). The plasmon is given for light polarised across c, where the crystal conducts best. With the transitions between bands, the lowest plasmon lies at 11.12 eV, where that polarisation's ε₁ rises through zero and ε₂, with the free electrons' part, is 0.17.", "Up to 8 eV, the mean ε₂ of the transitions between bands has local peaks of 40 at 1.2 eV and 31 at 1.8 eV. For light polarised across c, the ε₂ of the transitions between bands is already over 1 at 0.3 eV, the lowest energy that is looked at, so no onset is given. A clear window, in which it stays under 1 just above the plasmon, is looked for only where the plasmon lies under 5 eV.", "At 633 nm, by axis, ε is −37 + 21i across c and −24 + 42i along c. Depending on the polarisation, it reflects 86% across c and 75% along c, a contrast of 11 points.", "Between 0.5 and 5 eV, a small sphere of it in water absorbs with its most prominent peak at 1.68 eV, where its cross-section for each volume is 4.6 μm² per μm³ and ε is −9.2 + 23i for the polarisation that absorbs most. By 5 eV that cross-section has risen further, to 108. The sphere's plasmon needs ε₁ near −3.5 and a small ε₂."]}, "run_times": {"this_property": ["r²SCAN single point with independent-particle optics (8 atoms, 392 k-points, 103 bands, k·p interpolation between the k-points): 2.2 min on 4 vCPUs (Intel Xeon)."]}}